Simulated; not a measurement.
{"title": "Ga(CH₃)₃(g) → Ga(CH₃)₂* + CH₃*, at two bonded surface atoms (bare B and bare N) on GaN(10-10)", "sort": "dissociative adsorption", "process": "epitaxy on GaN from the vapour, or its doping, pretreatment or contamination", "equation": "Ga(CH₃)₃(g) → Ga(CH₃)₂* + CH₃*", "surface": "GaN(10-10): the unreconstructed m-plane. It is clean. The site is two bonded surface atoms (B and N), which are bare. In the equation, * marks a group on the surface.", "molecules": ["trimethylgallium"], "series": [{"series": "dissociative adsorption, as the site's atoms change (reaction: Ga(CH₃)₃(g) → Ga(CH₃)₂* + CH₃*; crystal: GaN; face: (10-10); cover of the other sites: none; site: two bonded surface atoms)", "what_changes": "the site's atoms", "here": "at two bonded surface atoms (bare B and bare N)"}, {"series": "dissociative adsorption, as the reaction changes (crystal: GaN; face: (10-10); cover of the other sites: none; at two bonded surface atoms (bare B and bare N))", "what_changes": "the reaction", "here": "Ga(CH₃)₃(g) → Ga(CH₃)₂* + CH₃*"}], "method": {"slab": "The slab has 6 atomic layers, and was built at the bulk's r²SCAN+rVV10 lattice constants. Its lowest two layers are held, as is the underside's ending of H. The top's reconstruction and cover were chosen, and weren't tested against others. For this record DFT relaxed all but the 48 held atoms of the slab's 112 (Ga₄₇BN₄₈H₁₆), in a periodic cell of 12.71 by 10.35 Å at 90° (1.32 nm²) that is 25 Å high.", "dft": "Plane-wave PAW DFT in our DFT code, with a cutoff of 510 eV (around which the plane waves fade out), a 2×2 mesh of k-points shifted from Γ by 0.5 and 0.5 of a step, Gaussian smearing of 0.02 eV and a dipole correction. Each gas is one molecule in a box, at the same cutoff. Structures were converged on r²SCAN+rVV10's own forces, to 0.03 eV/Å unless a doubt says otherwise, by our optimiser, in which a learned potential only chooses the next point. Each energy is then a single point with a search for lower electronic states, magnetic ones included. The values in HSE06-D3(BJ), rev-vdW-DF2, RPBE and ωB97M-V are such single points on r²SCAN+rVV10's structures, and not those methods' own minima or saddles. RPBE has no dispersion term, so can put a state that dispersion binds, as it does a large adsorbed molecule, far too high.", "search": "Paths were searched with the potential PET-MAD (PET-MAD-S 1.6, learned from r²SCAN without spin), with D3(BJ) added. From 2 choices of reacting atoms it relaxed 101 poses with the bonds half made, tried to climb from 9 of them to saddles, and drove the bonds from 10 other starts, and found 11 paths, repeats included. The choices were of these sorts: Ga(CH₃)₂ goes to the B atom and CH₃ to the N atom; Ga(CH₃)₂ goes to the N atom and CH₃ to the B atom. One of the lowest paths was then tried in DFT. Each saddle has a negative curvature in DFT, and was followed down on both sides. A lower path, or another reaction altogether, may exist. Any barrier between the gas and the path's start wasn't searched for in DFT.", "zero_point_terms": "They are harmonic, from the vibrations of 19 atoms at and around the reacting bonds, with all the others held. Each is for r²SCAN+rVV10's own states, and needn't suit a method whose value is between others.", "warnings": "The optimiser's points go through the program's interface for dynamics, which can warn of a trajectory's energy whenever the search jumps to an unrelated structure. A real change of electronic state at a given structure shows against its single point, and is then listed as a doubt."}, "known_errors": ["This sort of step missed our check against measurements. Against 3 measured activation energies of hydrides' and HCl's sticking on Si(001) and Ge(001), with zero-point terms added and the lowest of our mechanisms for each, r²SCAN+rVV10 was off by 0.33 eV on average (98% of their mean size), and too low in each. On the same structures the error was 0.26 eV (77%) in HSE06-D3(BJ), 0.21 eV (62%) in rev-vdW-DF2, 0.19 eV (57%) in RPBE. An apparent activation energy of sticking is only a rough measure of the saddle's energy from the gas.", "In 94 random steps of this kind, a second search with two to four times the tries found a path more than 0.1 eV lower, or one with no barrier, in 6, where barriers averaged 1.0 eV. Six slower ones hadn't ended, and neither search can find a mechanism that wasn't among its routes.", "On our structures, mostly of non-metals, VASP's single points repeated 133 of r²SCAN+rVV10's barriers to 0.008 eV on average (1% of their mean size), and 159 reaction energies to 0.012 eV (1%). A finer k-mesh moved such values by under 0.01 eV on average (under 1%), and by 0.17 eV at most.", "Energies are electronic ones, extrapolated to no smearing, with no zero-point, thermal or entropy terms and no spin–orbit coupling. They hold for this slab and coverage, and the slab's size wasn't varied for this case."], "reacting_bonds": {"site_and_mechanism": "Ga(CH₃)₂ goes to the N atom and CH₃ to the B atom", "bonds_to_form": ["Ga113–N6", "C114–B2"], "bonds_to_break": ["Ga113–C114"]}, "outcome": "One saddle was found on the path.", "values": [{"quantity": "barrier", "definition": "The energy of the saddle less that of the path's start.", "eV": {"r²SCAN+rVV10": 0.87, "HSE06-D3(BJ)": 0.83, "rev-vdW-DF2": 0.82, "RPBE": 0.88, "ωB97M-V": 0.93}, "agreement": "The slab's 4 methods with dispersion span 0.11 eV, or 13% of r²SCAN+rVV10's value.", "zero_point_term_to_add_eV": {"r²SCAN+rVV10": 0.0}}, {"quantity": "saddle's energy from the gas", "definition": "The energy of the saddle less that of the reactants apart. It's negative where the saddle lies below the gas's level.", "eV": {"r²SCAN+rVV10": -0.58, "HSE06-D3(BJ)": -0.72, "rev-vdW-DF2": -0.34, "RPBE": 0.91, "ωB97M-V": -0.57}, "agreement": "The slab's 4 methods with dispersion agree on the sign, and span 0.38 eV, or 66% of r²SCAN+rVV10's value. RPBE, without dispersion, has the opposite sign to r²SCAN+rVV10.", "zero_point_term_to_add_eV": {"r²SCAN+rVV10": 0.04}}, {"quantity": "reverse barrier", "definition": "The energy of the saddle less that of the path's end.", "eV": {"r²SCAN+rVV10": 0.63, "HSE06-D3(BJ)": 0.62, "rev-vdW-DF2": 0.65, "RPBE": 0.62, "ωB97M-V": 0.64}, "agreement": "The slab's 4 methods with dispersion span 0.03 eV, or 5% of r²SCAN+rVV10's value.", "zero_point_term_to_add_eV": {"r²SCAN+rVV10": -0.04}}, {"quantity": "adsorption energy", "definition": "The energy of the path's start less that of the reactants apart. It's negative where the gas binds, before it reacts. Only places near the reacting sites were searched.", "eV": {"r²SCAN+rVV10": -1.46, "HSE06-D3(BJ)": -1.55, "rev-vdW-DF2": -1.16, "RPBE": 0.03, "ωB97M-V": -1.5}, "agreement": "The slab's 4 methods with dispersion agree on the sign, and span 0.39 eV, or 27% of r²SCAN+rVV10's value.", "zero_point_term_to_add_eV": {"r²SCAN+rVV10": 0.04}}, {"quantity": "reaction energy", "definition": "The energy of the path's end less that of the reactants apart. It's negative where the step releases energy. The product is the minimum in which this path ends, and may not be the lowest.", "eV": {"r²SCAN+rVV10": -1.21, "HSE06-D3(BJ)": -1.34, "rev-vdW-DF2": -0.99, "RPBE": 0.29, "ωB97M-V": -1.21}, "agreement": "The slab's 4 methods with dispersion agree on the sign, and span 0.35 eV, or 29% of r²SCAN+rVV10's value. RPBE, without dispersion, has the opposite sign to r²SCAN+rVV10.", "zero_point_term_to_add_eV": {"r²SCAN+rVV10": 0.08}}], "rate_constants": {"about": "log₁₀ of rates in s⁻¹ over one saddle at one site, by harmonic transition-state theory. Each takes its method's energies, and r²SCAN+rVV10's quantum vibrations of the atoms that the zero-point terms cover, with those under 50 cm⁻¹ raised to that. The spread is that of the methods with dispersion. It isn't the whole error, since tunnelling, other paths, anharmonic motion and the other atoms' entropy are left out. None is given where a barrier is too low for the theory, or from a molecule that the method binds by under 3kT. They haven't been checked against measurements, and aren't rates of growth or etching.", "tables": [{"of": "From the gas over the saddle. It's for a free site and an ideal gas at 1 Torr, and holds while adsorbed molecules mostly desorb again. None is given where they would mostly fill the site.", "rates": [{"celsius": 700, "log10_per_second": {"r²SCAN+rVV10": 1.4, "HSE06-D3(BJ)": 2.1, "rev-vdW-DF2": 0.1, "RPBE": -6.3, "ωB97M-V": 1.3}, "spread_in_decades": 2.0}, {"celsius": 900, "log10_per_second": {"r²SCAN+rVV10": 1.0, "HSE06-D3(BJ)": 1.6, "rev-vdW-DF2": 0.0, "RPBE": -5.4, "ωB97M-V": 1.0}, "spread_in_decades": 1.6}, {"celsius": 1100, "log10_per_second": {"r²SCAN+rVV10": 0.8, "HSE06-D3(BJ)": 1.3, "rev-vdW-DF2": -0.1, "RPBE": -4.7, "ωB97M-V": 0.7}, "spread_in_decades": 1.4}]}, {"of": "From the path's start over the saddle. The molecule can desorb instead, so this doesn't rank gases by how readily they react.", "rates": [{"celsius": 700, "log10_per_second": {"r²SCAN+rVV10": 7.8, "HSE06-D3(BJ)": 8.0, "rev-vdW-DF2": 8.1, "RPBE": null, "ωB97M-V": 7.5}, "spread_in_decades": 0.6}, {"celsius": 900, "log10_per_second": {"r²SCAN+rVV10": 8.6, "HSE06-D3(BJ)": 8.8, "rev-vdW-DF2": 8.8, "RPBE": null, "ωB97M-V": 8.4}, "spread_in_decades": 0.4}, {"celsius": 1100, "log10_per_second": {"r²SCAN+rVV10": 9.1, "HSE06-D3(BJ)": 9.3, "rev-vdW-DF2": 9.3, "RPBE": null, "ωB97M-V": 8.9}, "spread_in_decades": 0.4}]}, {"of": "Backwards from the path's end over the saddle.", "rates": [{"celsius": 700, "log10_per_second": {"r²SCAN+rVV10": 9.6, "HSE06-D3(BJ)": 9.6, "rev-vdW-DF2": 9.5, "RPBE": 9.6, "ωB97M-V": 9.5}, "spread_in_decades": 0.1}, {"celsius": 900, "log10_per_second": {"r²SCAN+rVV10": 10.1, "HSE06-D3(BJ)": 10.1, "rev-vdW-DF2": 10.0, "RPBE": 10.2, "ωB97M-V": 10.1}, "spread_in_decades": 0.1}, {"celsius": 1100, "log10_per_second": {"r²SCAN+rVV10": 10.5, "HSE06-D3(BJ)": 10.5, "rev-vdW-DF2": 10.4, "RPBE": 10.5, "ωB97M-V": 10.5}, "spread_in_decades": 0.1}]}]}, "states": {"about": "All of these are r²SCAN+rVV10's, unless a key names another method. An atom's number is its place in the cell, and a bonded neighbour is any atom within about 1.3 times the sum of the covalent radii, which at a saddle can be a mere contact. Energies count from the surface before the step, with any arriving gas far away. An imaginary wavenumber is from DFT's curvature along a direction that the optimiser's model gave, so its size is a lower limit. A slab's gap and edges are those of the whole thin slab at its k-points, surface states and underside included, so they aren't the material's own. Those points omit Γ, so they can overstate even the slab's gap, and serve only to compare states. Where a molecule has no bound empty level, its LUMO is a state of its box. The dipole is the whole cell's, and is positive where its positive end is on top.", "in_order": [{"state": "the surface before the step", "is": "a minimum", "bonded_neighbours_Å": {"B2": "N6 1.41, N23 1.57, N22 1.57", "N6": "B2 1.41, Ga26 1.90, Ga27 1.90"}, "bader_charges_e": {"B2": 2.22, "N6": -1.91}, "gap_eV": {"r²SCAN+rVV10": 2.62, "HSE06-D3(BJ)": 3.45}, "band_edges_from_the_vacuum_eV": {"r²SCAN+rVV10": {"highest_filled": -5.94, "lowest_empty": -3.32}, "HSE06-D3(BJ)": {"highest_filled": -6.34, "lowest_empty": -2.9}}, "dipole_e_Å": 0.13}, {"state": "the arriving gas", "is": "a molecule of GaC₃H₉", "lengths_Å": {"Ga113–C114": 1.96}, "bonded_neighbours_Å": {"Ga113": "C118 1.96, C114 1.96, C122 1.96", "C114": "H116 1.09, H117 1.09, H115 1.09, Ga113 1.96"}, "bader_charges_e": {"Ga113": 1.31, "C114": -0.41}, "homo_lumo_gap_eV": {"r²SCAN+rVV10": 5.45, "HSE06-D3(BJ)": 6.18}}, {"state": "the path's start", "is": "a minimum", "energy_eV": -1.46, "lengths_Å": {"Ga113–N6": 2.15, "C114–B2": 3.46, "Ga113–C114": 2.0}, "bonded_neighbours_Å": {"B2": "N6 1.46, N22 1.53, N23 1.53", "N6": "B2 1.46, Ga26 1.96, Ga27 1.96, Ga113 2.15", "Ga113": "C122 2.00, C114 2.00, C118 2.01, N6 2.15", "C114": "H116 1.09, H115 1.09, H117 1.10, Ga113 2.00"}, "bader_charges_e": {"B2": 2.25, "N6": -1.91, "Ga113": 1.38, "C114": -0.41, "sum over the atoms from the gas": -0.06}, "gap_eV": {"r²SCAN+rVV10": 2.62, "HSE06-D3(BJ)": 3.46}, "dipole_e_Å": 0.07}, {"state": "the saddle", "is": "a saddle", "energy_eV": -0.58, "lengths_Å": {"Ga113–N6": 2.02, "C114–B2": 2.14, "Ga113–C114": 2.12}, "angles_deg": {"C114–Ga113–N6": 91, "Ga113–C114–B2": 72}, "imaginary_wavenumber_per_cm": 295, "bonded_neighbours_Å": {"B2": "N6 1.53, N22 1.59, N23 1.60", "N6": "B2 1.53, Ga27 1.93, Ga26 1.94, Ga113 2.02", "Ga113": "C118 1.97, C122 1.98, C114 2.12, N6 2.02", "C114": "H117 1.09, H116 1.10, H115 1.10, Ga113 2.12"}, "bader_charges_e": {"B2": 2.13, "N6": -1.9, "Ga113": 1.41, "C114": -0.54, "sum over the atoms from the gas": 0.02}, "gap_eV": {"r²SCAN+rVV10": 2.58, "HSE06-D3(BJ)": 3.44}, "dipole_e_Å": 0.09}, {"state": "the path's end", "is": "a minimum", "energy_eV": -1.21, "lengths_Å": {"Ga113–N6": 1.94, "C114–B2": 1.62, "Ga113–C114": 2.76}, "bonded_neighbours_Å": {"B2": "C114 1.62, N6 1.64, N23 1.67, N22 1.67", "N6": "B2 1.64, Ga113 1.94, Ga26 1.95, Ga27 1.95", "Ga113": "N6 1.94, C122 1.95, C118 1.97", "C114": "H117 1.09, H115 1.10, H116 1.11, B2 1.62"}, "bader_charges_e": {"B2": 2.15, "N6": -1.77, "Ga113": 1.39, "C114": -0.63, "sum over the atoms from the gas": -0.13}, "gap_eV": {"r²SCAN+rVV10": 2.62, "HSE06-D3(BJ)": 3.45}, "dipole_e_Å": 0.35}]}, "structures": {"about": "Positions in Å of the reacting groups and the atoms that hold them, with the vacuum along +z. The slab is periodic in its plane, so two bonded atoms may be printed a cell apart. The minima and saddles are r²SCAN+rVV10's.", "the path's start": "B2 4.77 2.68 13.31; N6 4.77 4.09 13.66; N22 3.44 1.97 13.01; N23 6.09 1.97 13.01; Ga26 3.19 5.06 13.02; Ga27 6.35 5.06 13.02; Ga113 4.76 4.02 15.81; C114 3.12 3.01 16.34; H115 3.23 2.63 17.36; H116 2.22 3.62 16.30; H117 2.99 2.10 15.72; C118 4.73 6.02 16.04; H119 4.75 6.38 17.07; H120 5.63 6.42 15.55; H121 3.81 6.40 15.59; C122 6.42 3.04 16.35; H123 7.31 3.67 16.31; H124 6.31 2.67 17.37; H125 6.57 2.14 15.74", "the saddle": "B2 4.73 2.64 13.60; N6 4.79 4.17 13.69; N22 3.41 1.99 13.00; N23 6.10 1.98 13.08; Ga26 3.19 5.05 13.04; Ga27 6.35 5.06 12.99; Ga113 4.91 3.98 15.70; C114 4.30 1.95 15.59; H115 4.71 1.89 16.61; H116 3.21 1.91 15.68; H117 4.62 0.99 15.17; C118 3.57 5.14 16.55; H119 3.56 4.98 17.63; H120 3.84 6.19 16.40; H121 2.57 4.98 16.15; C122 6.68 3.83 16.57; H123 7.34 4.68 16.41; H124 6.49 3.73 17.65; H125 7.24 2.93 16.28", "the path's end": "B2 4.76 2.59 13.78; N6 4.78 4.24 13.80; N22 3.40 2.00 13.02; N23 6.13 1.99 13.04; Ga26 3.19 5.06 13.01; Ga27 6.36 5.05 12.99; Ga113 4.88 4.83 15.64; C114 4.70 2.09 15.32; H115 5.63 2.24 15.87; H116 3.90 2.61 15.88; H117 4.47 1.02 15.42; C118 3.46 6.07 16.24; H119 3.34 5.96 17.32; H120 3.76 7.12 16.08; H121 2.51 5.88 15.74; C122 6.39 4.60 16.84; H123 6.82 5.58 17.05; H124 6.03 4.19 17.79; H125 7.18 3.97 16.44"}, "run_times": ["relaxations with the learned potential PET-MAD and D3(BJ) (112 atoms): 35 s on 8 vCPUs (Intel Xeon).", "search for the step's paths with the learned potential PET-MAD and D3(BJ) (125 atoms): 2,861 s on 16 vCPUs (AMD EPYC).", "r²SCAN+rVV10 relaxation in our DFT code, with the learned potential PET-MAD choosing the steps, 2 runs (112 to 125 atoms): 113 to 124 s each on 16 vCPUs (AMD EPYC, Intel Xeon).", "r²SCAN+rVV10 single point in our DFT code, with a search for lower electronic states, 5 runs (112 to 125 atoms): 115 to 217 s each on 16 vCPUs (AMD EPYC, Intel Xeon, Intel Xeon 6975P-C).", "r²SCAN+rVV10 relaxation of a molecule in our DFT code, with the learned potential PET-MAD choosing the steps (13 atoms): 19 s on 8 vCPUs (AMD EPYC).", "r²SCAN+rVV10 single point of a molecule in our DFT code, with a search for lower electronic states (13 atoms): 30 s on 8 vCPUs (AMD EPYC).", "r²SCAN+rVV10 search for saddles and their ends in our DFT code, with the learned potential PET-MAD choosing the steps (125 atoms): 706 s on 16 vCPUs (Intel Xeon).", "rev-vdW-DF2 single point of a molecule in our DFT code, with a search for lower electronic states (13 atoms): 15 s on 8 vCPUs (AMD EPYC).", "RPBE single point of a molecule in our DFT code, with a search for lower electronic states (13 atoms): 14 s on 8 vCPUs (AMD EPYC).", "HSE06-D3(BJ) single point of a molecule in our DFT code, with a search for lower electronic states (13 atoms): 25 s on 8 vCPUs (AMD EPYC).", "ωB97M-V single point of a molecule in our DFT code, with a search for lower electronic states (13 atoms): 55 s on 8 vCPUs (AMD EPYC).", "rev-vdW-DF2 single point in our DFT code, with a search for lower electronic states (112 atoms): 110 s on 16 vCPUs (AMD EPYC).", "RPBE single point in our DFT code, with a search for lower electronic states (112 atoms): 63 s on 16 vCPUs (AMD EPYC).", "HSE06-D3(BJ) single point in our DFT code, with a search for lower electronic states (112 atoms): 921 s on 16 vCPUs (AMD EPYC).", "ωB97M-V single point in our DFT code, with a search for lower electronic states (112 atoms): 3,987 s on 16 vCPUs (Intel Xeon 6975P-C).", "rev-vdW-DF2 single points on 3 structures in our DFT code, with a search for lower electronic states (125 atoms): 283 s on 16 vCPUs (AMD EPYC).", "RPBE single points on 3 structures in our DFT code, with a search for lower electronic states (125 atoms): 219 s on 16 vCPUs (AMD EPYC).", "HSE06-D3(BJ) single points on 3 structures in our DFT code, with a search for lower electronic states (125 atoms): 2,728 s on 16 vCPUs (AMD EPYC).", "ωB97M-V single points on 3 structures in our DFT code, with a search for lower electronic states (125 atoms): 7,480 s on 16 vCPUs (AMD EPYC).", "r²SCAN+rVV10 force constants by finite differences in our DFT code, 4 runs (112 to 125 atoms): 726 to 4,392 s each on 16 vCPUs (AMD EPYC, Intel Xeon).", "r²SCAN+rVV10 force constants by finite differences in our DFT code (13 atoms): 217 s on 8 vCPUs (AMD EPYC)."]}